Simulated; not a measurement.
{"formula": "CeTe3", "space_group": "Cmcm", "property": "relaxed structure and ground state", "method": {"name": "r²SCAN+D4", "program": "dft", "in_general": "The crystal is relaxed with density functional theory in a plane-wave PAW code, using r²SCAN+D4, with spin. That is r²SCAN, a meta-GGA functional, with the D4 correction for dispersion forces. DFT starts from a learned potential's guess (PET-MAD or PET-OMat) where that lies near the starting structure, and from the starting structure too where the guess goes far. A few collinear magnetic orders are tried wherever a moment survives, and the relaxation keeps the starting symmetry unless such an order lowers it. All this is at 0 K, for perfectly ordered crystals, without zero-point energy, spin–orbit coupling or a Hubbard U. D4 adds an attraction between pairs of atoms, whose strength goes by their elements, their numbers of neighbours and their estimated charges, and a term for triples. For many elements the pairs' strength can change abruptly with the number of neighbours, which put steps of up to 40 meV per atom in the energies of their measured crystals as we scaled the cells. Such steps turned up with Be, Na, Mg, K, Ca, Cr, Mn, Fe, Co, Ni, Rb, Sr, Tc, Ru, Pd, In, Sn, Cs, Ba, Eu, Re, Os, Tl and Pb, though seldom with some of them. Smaller ones, of up to about 7 meV per atom, also turned up with some of the other elements, most often Mo and W.", "caveats": ["The ground state's runs didn't search the filling of the open d or f shell, so a state of lower energy, perhaps with a gap, may have been missed."]}, "notes": ["r²SCAN leaves the 4f electron of trivalent Ce at the Fermi level, which can make an insulator a metal. A partly filled 4f shell has several states in r²SCAN, and a calculation can end in one that is up to 0.1 eV per atom above the lowest."], "caution": "Some of these results are doubtful; see the notes after them.", "structure": {"cell": {"a": 4.398, "b": 26.29, "c": 4.395}, "sites": [["Ce", "4c", 0, 0.1696, 0.25], ["Te", "4c", 0, 0.2955, 0.25], ["Te", "4c", 0, 0.5725, 0.25], ["Te", "4c", 0, 0.9276, 0.25]], "relaxed_in": "r²SCAN+D4", "starting_structure": "a calculated one from the Materials Project", "before_relaxation": {"space_group": "Cmcm", "cell": {"a": 4.391, "b": 26.255, "c": 4.393}, "sites": [["Ce", "4c", 0, 0.1689, 0.25], ["Te", "4c", 0, 0.2951, 0.25], ["Te", "4c", 0, 0.5741, 0.25], ["Te", "4c", 0, 0.9261, 0.25]]}}, "values": {"volume_Å3_per_atom": 31.76, "density_g_per_cm3": 6.83, "formation_energy_eV_per_atom": -1.186, "band_gap_eV": 0.0, "magnetic_order": "antiferromagnetic", "net_spin_moment_μB_per_formula_unit": 0.0, "largest_atomic_spin_moment_μB": 0.95}, "notes_on_the_results": {"notes": ["Relaxed CeTe₃: space group Cmcm, 8 atoms in the primitive cell, 31.76 Å³ per atom, 6.83 g/cm³", "Neighbours: Ce has 9 Te (4 at 3.24, 1 at 3.31 and 4 at 3.37 Å). Te1 has 5 Ce (4 at 3.24 and 1 at 3.31 Å). Te2 has 4 Te at 3.11 Å and 2 Ce at 3.37 Å. Te3 has 4 Te at 3.11 Å and 2 Ce at 3.37 Å.", "The strongest bonds, judged by their lengths, form layers, and the shortest contact between those is Te–Te at 4.39 Å.", "Formation energy: −1.186 eV per atom, from fcc Ce (space group Fm-3m) and trigonal Te (space group P3_121).", "Magnetism: undecided, since the states that were compared may fill their orbitals differently. The results here are for the one that ends lowest, which is antiferromagnetic, with no net moment. Spins are opposed in all of the Ce–Ce pairs at 4.40 Å and in half at 5.25 Å. The spins form alternating (111) layers, 3.1 Å apart. The pairs that Te bridges at over 140° are Ce–Te–Ce at 6.22 Å (147°), all parallel. The moments within atomic spheres, whose radii are about 0.4 of each atom's shortest bond and so grow with it, are Ce ±0.95 μB.", "This is the lowest state found from nine collinear starts. On the structure relaxed from parallel spins, rougher runs with fewer k-points give the states these energies in meV per Ce, by the share of Ce–Ce pairs that are opposed: this order (all at 4.39 Å, half at 5.24 Å, none at 6.21 Å and half at 9.16 Å), −93; none at 4.39 Å, none at 5.24 Å, none at 6.21 Å and all at 9.16 Å, −88; half at 4.39 Å, half at 5.24 Å, all at 6.21 Å and half at 9.16 Å, −5.2; none at 4.39 Å, all at 5.24 Å, none at 6.21 Å and all at 9.16 Å, −0.3; parallel, 0. With each relaxed and with the full k-points, this state lies 106 meV per Ce below parallel spins. The list leaves out further states, from −0.2 up.", "In our runs on such 4f spins, the parallel order and the best opposed one mostly lie within a few meV, so a difference this large probably comes from another filling of the 4f orbitals. It isn't counted as a coupling of the spins, and the order is in doubt.", "Band gap (r²SCAN+D4): none, so it is a metal. The density of states at the Fermi level, averaged over about 0.1 eV, is 0.45 per eV per atom."], "on_the_method": {"caveats": ["In our runs on such 4f spins, the parallel order and the best opposed one mostly lie within a few meV, so a difference this large probably comes from another filling of the 4f orbitals. It isn't counted as a coupling of the spins, and the order is in doubt."]}}, "run_times": {"this_calculation": ["r²SCAN+D4 single point, 6 runs (8 atoms): from 46 s (120 k-points, spin-polarised, light settings) to 4.7 min (200 k-points, spin-polarised, light settings) on 4 vCPUs, summing to 11 min.", "r²SCAN+D4 single point, 6 runs (16 atoms, spin-polarised, light settings): from 20 s (60 k-points) to 78 s (100 k-points) on 16 vCPUs, summing to 4.5 min.", "r²SCAN+D4 relaxation, 3 runs (spin-polarised): from 92 s (8 atoms, 144 k-points, 8 steps) to 5.5 min (8 atoms, 495 k-points, 8 steps) on 16 vCPUs (AMD EPYC), summing to 11 min.", "r²SCAN+D4 relaxation (16 atoms, 96 k-points, spin-polarised, 6 steps): 25 min on 32 vCPUs (Intel Xeon).", "r²SCAN+D4 relaxation, with its SCF unconverged (16 atoms, 96 k-points, spin-polarised): 3.1 min on 16 vCPUs (AMD EPYC).", "r²SCAN+D4 single point with band energies (16 atoms, 192 k-points, bands at 256 k-points, spin-polarised): 5.8 min on 16 vCPUs (Intel Xeon).", "Together these used 20 vCPU-hours."]}}